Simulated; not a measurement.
{"formula": "In2Se2S", "space_group": "I4_1md", "property": "Seebeck coefficient against doping and temperature", "of": {"carriers": "electrons"}, "method": {"name": "Boltzmann equation at a constant relaxation time, on r²SCAN's bands with spin–orbit coupling and without rVV10", "program": "The DFT code and BoltzTraP2 26.3.1"}, "notes": ["BoltzTraP2 interpolated the bands from 110 k-points that symmetry leaves distinct, and misses further points near the edges by about 1 meV.", "Each mass is that of one parabolic band with as many electrons and the same conductivity or Seebeck coefficient.", "The values without an axis are for grains of all orientations side by side.", "While one sign of carrier conducts, the coefficient depends on how the relaxation time changes with energy, and not on its length. The second set of values has scattering in proportion to the density of states, which in doped crystals missed measurements by more, nearly always falling short, and sometimes had the wrong sign.", "The highest power factor is sought among the dopings of 10¹⁷ to 10²¹ per cm³ that give the coefficient the carriers' own sign, and leave the Fermi level within 0.5 eV of the gap.", "Doping only moves the Fermi level in the static crystal's bands, which is crude at 10²¹ per cm³. Phonon drag and polarons are left out, and whether the crystal can be so doped or so heated isn't calculated.", "The remaining notes are on the crystal's structure and ground state.", "The gap in r²SCAN+rVV10 is typically 20 to 30% too narrow, by our tests."], "caution": "Some of these results are doubtful; see the notes after them.", "values": {"net_doping_per_cm3": [1e+18, 1e+19, 1e+20, 1e+21], "seebeck_coefficient_microvolt_per_K": {"300 K": [-317, -139, -39, null], "600 K": [-409, -219, -76, null], "900 K": [-466, -272, -110, null]}, "seebeck_coefficient_with_scattering_by_density_of_states_microvolt_per_K": {"300 K": [-267, -97, -14, null], "600 K": [-353, -165, -33, null], "900 K": [-404, -212, -54, null]}, "seebeck_coefficient_by_axis_microvolt_per_K": {"a": {"300 K": [-318, -139, -39, null], "600 K": [-409, -219, -77, null], "900 K": [-466, -272, -110, null]}, "c": {"300 K": [-316, -138, -38, null], "600 K": [-408, -218, -76, null], "900 K": [-465, -271, -110, null]}}, "conductivity_over_relaxation_time_1e18_per_ohm_m_s": {"300 K": [0.11, 1.0, 8.1, null], "600 K": [0.097, 0.95, 7.8, null], "900 K": [0.089, 0.87, 7.4, null]}, "conductivity_over_relaxation_time_by_axis_1e18_per_ohm_m_s": {"a": {"300 K": [0.11, 1.1, 8.4, null], "600 K": [0.1, 0.98, 8.1, null], "900 K": [0.092, 0.9, 7.6, null]}, "c": {"300 K": [0.099, 0.95, 7.5, null], "600 K": [0.091, 0.88, 7.2, null], "900 K": [0.083, 0.81, 6.8, null]}}, "fermi_level_above_the_conduction_band_bottom_eV": {"300 K": [-0.03, 0.05, 0.27, null], "600 K": [-0.12, 0.02, 0.25, null], "900 K": [-0.23, -0.04, 0.23, null]}, "conductivity_mass_in_electron_masses": {"300 K": [0.27, 0.28, 0.35, null], "600 K": [0.29, 0.3, 0.36, null], "900 K": [0.32, 0.32, 0.38, null]}, "seebeck_mass_in_electron_masses": {"300 K": [0.25, 0.25, 0.28, null], "600 K": [0.26, 0.26, 0.28, null], "900 K": [0.27, 0.27, 0.29, null]}, "highest_power_factor_over_relaxation_time_1e10_W_per_m_K2_s": {"300 K": 2.0, "600 K": 5.3, "900 K": 9.3}, "doping_at_that_power_factor_per_cm3": {"300 K": 1e+19, "600 K": 3e+19, "900 K": 6e+19}, "seebeck_coefficient_at_that_power_factor_microvolt_per_K": {"300 K": -136, "600 K": -137, "900 K": -142}, "gap_of_these_bands_eV": 1.82}, "structure": {"cell": {"a": 7.421, "c": 11.952}, "sites": [["In", "8b", 0, 0.2388, 0], ["Se", "8b", 0, 0.24, 0.2171], ["S", "4a", 0, 0, 0.6297]], "relaxed_in": "r²SCAN+rVV10", "starting_structure": "a calculated one from the Alexandria database"}, "ground_state": {"method": "r²SCAN+rVV10", "program": "dft", "energy_above_hull_meV_per_atom": 86, "magnetic_order": "none"}, "notes_on_the_results": {"notes": ["The bands have a gap of 1.82 eV, against a gap of 1.88 eV without spin–orbit coupling.", "Within 0.3 eV of their bottom, the conduction bands have minima at Γ (one valley).", "A null Seebeck coefficient at one doping is where the Fermi level would lie over 0.5 eV beyond the gap, which wasn't calculated."], "on_the_method": {"known_error": "In our only tests with gaps over 1 eV in r²SCAN, on three oxides and TiCoSb, whose gaps reach 2.2 eV, it fell short of all 14 measured coefficients, typically by a third."}}, "run_times": {"this_property": ["r²SCAN single point, 2 runs (10 atoms): 5 s (3×3×3 k-mesh) and 13 s (5×5×5 k-mesh) on 4 vCPUs (Intel Xeon).", "r²SCAN single point with band energies, 3 runs (10 atoms, 3×3×3 k-mesh): from 9 s (bands at 8 k-points) to 32 s (bands at 42 k-points) on 4 vCPUs (Intel Xeon), summing to 53 s.", "r²SCAN+SOC single point with band energies, 3 runs (10 atoms, 3×3×3 k-mesh): from 20 s (bands at 18 k-points) to 56 s (bands at 75 k-points) on 16 vCPUs (AMD EPYC), summing to 1.8 min.", "BoltzTraP2, band interpolation and Boltzmann transport (10 atoms, 18 bands, 110 irreducible k-points): 5 s on 4 vCPUs (AMD EPYC).", "BoltzTraP2, band interpolation and search for valleys (10 atoms, 18 bands, 110 irreducible k-points): 2 s on 4 vCPUs (AMD EPYC).", "Together these used 34 vCPU-minutes."]}}